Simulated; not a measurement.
{"formula": "Fe2Ni5Ir2", "space_group": "C2/m", "property": "relaxed structure and formation energy", "method": {"name": "r²SCAN", "program": "dft", "known_error": "On magnetic metals in our tests, it missed measured formation enthalpies by 0.08 eV per atom and volumes by 2% on average. Its competing phases and elements may have used any of our builds. Put on one zero, their energies agreed within 0.13 meV per atom in nine of ten, but about one magnetic run in fifty ended in another state."}, "notes": ["A learned potential took the relaxation's first steps, and DFT finished it. No distortion of lower symmetry was looked for, except any that an order of spins or orbitals brings, so the crystal may be unstable against one.", "The values with spin–orbit coupling rest on a further run, with no atom moved and the spins started along c. All the others leave it out.", "The hull is built from a list of measured and predicted phases of these elements, in the same method. Most of those were relaxed by a learned potential and then loosely by DFT, which in a few left the potential's cell as it was.", "In our tests the cohesive energies of 22 transition metals missed by 0.4 eV per atom on average, and a compound carries its elements' errors in proportion.", "The states at the Fermi level are averaged over about 0.1 eV.", "A label such as Ni1 counts that element's sites, in the structure's order.", "The formation energy is relative to ferromagnetic bcc Fe, ferromagnetic fcc Ni and fcc Ir.", "Our list of phases has no other structure of this formula, so none was compared.", "r²SCAN puts the magnetic metals Cr, Fe and Co too low in energy beside many of their compounds, so one that has been made can seem unstable, most of all where that element is among its competing phases. In our tests, the formation energies of CoSb, Co₂P, Zr₂Co, HfCo₂, FeGe, FeSi and Cr₃Si lay about 0.1 to 0.2 eV per atom above measured ones, but those of Pt's alloys with Cr or Fe (CrPt₃, FePt, FePt₃ and Fe₃Pt) lay about as far below.", "r²SCAN can give a metal moments that are too large, or that the real one lacks, and can choose the wrong order."], "structure": {"cell": {"a": 13.275, "b": 2.617, "c": 6.342, "beta": 103.59}, "sites": [["Fe", "4i", 0.3439, 0, 0.0073], ["Ni", "2a", 0, 0, 0], ["Ni", "4i", 0.0713, 0, 0.6661], ["Ni", "4i", 0.4135, 0, 0.672], ["Ir", "4i", 0.2582, 0, 0.3231]], "relaxed_in": "r²SCAN", "before_relaxation": {"source": "a calculated one from the Alexandria database", "space_group": "C2/m", "cell": {"a": 13.285, "b": 2.62, "c": 6.433, "beta": 103.54}, "sites": [["Fe", "4i", 0.3413, 0, 0.0061], ["Ni", "2a", 0, 0, 0], ["Ni", "4i", 0.0724, 0, 0.6671], ["Ni", "4i", 0.413, 0, 0.6726], ["Ir", "4i", 0.2582, 0, 0.324]]}}, "values": {"formation_energy_eV_per_atom": -0.022, "energy_above_hull_meV_per_atom": 94, "cohesive_energy_eV_per_atom": 5.23, "band_gap_eV": 0.0, "states_at_fermi_level_per_eV_per_atom": 0.88, "unenhanced_sommerfeld_coefficient_mJ_per_K2_per_mol_of_atoms": 2.08, "density_g_per_cm3": 12.24, "volume_Å3_per_atom": 11.9, "magnetic_order": "ferromagnetic", "kind_of_order_is_decided_in_this_method": true, "net_moment_μB_per_formula_unit": 10.81, "formation_energy_with_spin_orbit_eV_per_atom": -0.025, "band_gap_with_spin_orbit_eV": 0.0, "states_at_fermi_level_with_spin_orbit_per_eV_per_atom": 0.93, "dimensions_of_bonding": 3, "is_polar": false, "nearest_neighbours_Å": {"Fe–Ni": 2.46, "Ni–Ni": 2.48, "Fe–Ir": 2.52}, "neighbours": {"Fe": "5 Ni (2 at 2.46, 2 at 2.48 and 1 at 2.51 Å), 3 Ir (1 at 2.52 and 2 at 2.57 Å) and 4 Fe (2 at 2.62 and 2 at 2.80 Å) [cuboctahedron]", "Ni1": "4 Fe at 2.46 Å and 8 Ni (4 at 2.50, 2 at 2.51 and 2 at 2.62 Å) [cuboctahedron]", "Ni2": "8 Ni at 2.48 to 2.62 Å, 2 Fe at 2.48 Å and 2 Ir at 2.60 Å [anticuboctahedron]", "Ni3": "8 Ni at 2.48 to 2.62 Å, 1 Fe at 2.51 Å and 3 Ir (2 at 2.64 and 1 at 2.65 Å) [anticuboctahedron]", "Ir": "3 Fe (1 at 2.52 and 2 at 2.57 Å), 5 Ni (2 at 2.60, 2 at 2.64 and 1 at 2.65 Å) and 4 Ir (2 at 2.62 and 2 at 2.65 Å) [anticuboctahedron]"}, "lowest_mixture_of_other_formulas": [{"formula": "FeNi3", "space_group": "Pm-3m", "share_of_atoms": 0.741, "formation_energy_eV_per_atom": -0.13, "structure_is_from": "the Materials Project"}, {"formula": "FeIr7", "space_group": "Fm-3m", "share_of_atoms": 0.247, "formation_energy_eV_per_atom": -0.071, "structure_is_from": "Alexandria"}, {"formula": "FeIr", "space_group": "Pm-3m", "share_of_atoms": 0.012, "formation_energy_eV_per_atom": -0.2, "structure_is_by_analogy": true}], "energy_above_that_mixture_meV_per_atom": 94}, "run_times": {"relaxation_and_ground_state": ["The learned potential PET-OMat, first guess at the structure, which DFT may not use (9 atoms): 7 s on 4 vCPUs (Intel Xeon).", "r²SCAN single point, 2 runs (9 atoms): 8 s (360 k-points, light settings) and 10 s (96 k-points, spin-polarised) on 4 vCPUs (AMD EPYC).", "r²SCAN single point, 16 runs (spin-polarised): from 6 s (9 atoms, 360 k-points, light settings) to 2.2 min (36 atoms, 240 k-points) on 16 vCPUs, summing to 7.4 min.", "r²SCAN relaxation, 4 runs (spin-polarised): from 12 s (9 atoms, 400 k-points, 5 steps) to 56 s (18 atoms, 180 k-points, 8 steps) on 16 vCPUs (AMD EPYC), summing to 2.2 min.", "r²SCAN single point, 4 runs (spin-polarised, light settings): from 17 s (18 atoms, 200 k-points) to 6.3 min (18 atoms, 180 k-points) on 16 vCPUs, summing to 7.7 min.", "r²SCAN single point with band energies, 2 runs (9 atoms, 960 k-points, bands at 313 k-points, spin-polarised): 19 to 39 s each on 16 vCPUs.", "r²SCAN single point with density of states (9 atoms, 225 k-points, 1,800-point k-mesh for the density of states, spin-polarised): 14 s on 16 vCPUs (AMD EPYC).", "r²SCAN+SOC single point with density of states (9 atoms, 225 k-points, 1,800-point k-mesh for the density of states): 45 s on 16 vCPUs (AMD EPYC).", "Together these used 5.2 vCPU-hours."]}}